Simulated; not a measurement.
{"property": "migration barrier of a dopant or an impurity", "host": "CaF2", "host_structure": "fluorite-type", "guest": "Pd", "defect": "interstitial Pd", "charge": 2, "unpaired_electrons": 2, "choice_of_charge": "A rough first look in r²SCAN tried the charges +2, +1 and 0. This one was taken as the lowest of those over part of the gap. It needn't be the stable one at a given Fermi level.", "definition": "The highest point of the lowest path that was found on which the guest can travel without end in at least one direction, counted from the defect's lowest form (a form is a relaxed local minimum), at a fixed charge and spin. As for diffusion in equilibrium, the path needn't pass through that form, though a guest that starts there has to get out of it first. The guest may take a host atom's site while that atom stays beside it (within 3.3 Å for the lowest form, unless the path has a lower one, and about 4.7 Å on the way, or 0.3 Å more in the larger cell). It leaves out the energy to form the defect, and any trapping at others.", "method": "Plane-wave PAW DFT in our DFT code, on the host's r²SCAN lattice, with the supercell fixed and all atoms free. Forms were relaxed from many starts and joined by climbing-image elastic bands, in r²SCAN at 420 eV, in 81 sites with one mean-value k-point. The search then went on from its low forms and hops in 324 sites with the Γ point. In all it took 93 relaxations and 80 bands in r²SCAN. r²SCAN's barrier is from single points on the deciding structures, at 520 eV with one mean-value k-point. HSE06's adds to each of those the change from r²SCAN to HSE06 in the 81-site cell, where both relaxed the forms and the bands. HSE06 had no search of its own. The number of unpaired electrons was held, and a path on which it changes could be lower. A charged cell has a uniform background, and no correction, which would nearly cancel in a barrier. There is no zero-point, thermal, spin–orbit or added dispersion term.", "known_errors": "Against measured barriers of interstitials, r²SCAN missed 13 in covalent semiconductors, mostly silicon, by 0.11 eV on average (at worst 0.75 too low); 5 of H, Li and He in TiO₂, SnO₂ and In₂O₃ by 0.42 eV on average (at worst 1.15 too low); and 10 loosely measured ones, most in nitrides, by 0.43 eV on average (at worst 1.15 too low). HSE06 did about as well. None was of a halogen or in HfO₂, ZrO₂ or Al₂O₃, and a measured barrier can include trapping or be along a harder direction. The search can miss a lower form or path. A second one, with other random starts and twice the effort, moved 3 of 97 barriers by over 0.1 eV. VASP, on the same structures, came within 0.02 eV of 18 r²SCAN barriers of closed-shell defects in hosts with a gap, on average, and 0.11 at worst.", "doubts": ["Some of these results are doubtful; see the notes after them."], "migration_barrier_eV": {"r2SCAN": 2.4, "HSE06": 2.3}, "r2SCAN_barrier_is_for_travel": "in all three dimensions", "directions": {"about": "These are r²SCAN's as relaxed, and those by extent count from form A. Directions and planes are in the conventional cell, and stand for their equivalents, which together may span more dimensions than one path does. All but the lowest had a lighter search, and so are upper bounds.", "r2SCAN_barriers_by_extent_of_travel_eV": {"in all three dimensions": 2.4}}, "path": {"about": "Structures and energies here are r²SCAN's as relaxed, before the final single points, and energies count from form A. A letter stands for all of a form's copies by symmetry, and a hop may be taken either way. Up to five of the lowest forms are listed, with those on the path. Other atoms than those named may lie well off their sites.", "forms": {"A": {"r2SCAN_energy_eV": 0.0, "is": "Pd between the sites. Nearest to the guest are 6 F at 2.19 Å and 2 F at 2.53 Å."}, "B": {"r2SCAN_energy_eV": 0.84, "is": "Pd 0.4 Å from a site of Ca, with a displaced Ca atom 3.0 Å from it. Nearest to the guest are 6 F at 2.14 to 2.31 Å."}, "C": {"r2SCAN_energy_eV": 1.95, "is": "Pd between the sites. Nearest to the guest are 6 F at 2.08 to 2.21 Å."}, "D": {"r2SCAN_energy_eV": 2.2, "is": "Pd 0.4 Å from a site of F, with a displaced F atom 2.1 Å from it. Nearest to the guest are 6 F at 2.06 to 2.20 Å."}}, "hops": [{"hop": 1, "between": ["A", "C"], "largest_moves": "Pd by 1.9 Å", "r2SCAN_energies_along_it_eV": [0.0, 0.15, 0.71, 1.43, 2.25, 2.4, 2.31, 2.09, 1.95], "is_the_highest": true, "its_moments_or_occupations_change_on_the_way": true}], "a_sequence_of_hops_that_repeats": [1, 1], "at_the_highest_saddle": "Nearest to the guest are 5 F at 2.10 to 2.17 Å."}, "r2SCAN_as_relaxed_by_sites_in_the_supercell_eV": {"81": 2.77, "324": 2.4, "81, for the larger cell's form and saddle": 2.77}, "structures": {"about": "The cells are the host's r²SCAN ones. The atoms are those within 4.5 Å of the guest, in Å from it, as r²SCAN relaxed them. The saddle needn't lie beside the lowest form.", "space_group": "Fm-3m (225)", "conventional_cell_ang": [[5.439, 0.0, 0.0], [0.0, 5.439, 0.0], [0.0, 0.0, 5.439]], "supercell_ang": [[0.0, 0.0, 16.316], [16.316, 0.0, 0.0], [0.0, 16.316, 0.0]], "lowest_form": ["Pd 0.00 0.00 0.00", "F 1.30 -1.18 1.30", "F -1.30 1.18 -1.30", "F -1.30 -1.30 1.18", "F 1.30 1.30 -1.18", "F 1.18 -1.30 -1.30", "F -1.18 1.30 1.30", "F 1.46 1.46 1.46", "F -1.46 -1.46 -1.46", "Ca 0.07 2.97 0.07", "Ca -2.97 -0.07 -0.07", "Ca -0.07 -0.07 -2.97", "Ca 0.07 0.07 2.97", "Ca 2.97 0.07 0.07", "Ca -0.07 -2.97 -0.07", "F -1.35 4.01 -1.35", "F -4.01 1.35 1.35", "F 1.35 1.35 -4.01", "F 1.35 -4.01 1.35", "F 4.01 -1.35 -1.35", "F -1.35 -1.35 4.01"], "highest_saddle": ["Pd 0.00 0.00 0.00", "F 0.37 -1.04 1.79", "F -0.96 -0.04 -1.87", "F -0.54 1.68 1.17", "F 1.55 -0.61 -1.37", "F -1.94 -0.61 0.77", "Ca -2.36 1.21 -0.46", "Ca 1.19 -2.45 0.06", "F -0.65 2.39 -1.42", "F 2.64 -0.86 0.94", "Ca 0.95 0.87 2.88", "F 2.14 2.05 1.27", "Ca 0.82 0.91 -3.04", "F 2.15 2.07 -1.49", "F -0.41 -3.06 -1.45", "Ca 0.89 3.57 -0.18", "F -0.43 -3.44 1.26", "Ca -1.71 -1.97 2.65", "Ca 3.67 0.84 -0.08", "F -3.49 -0.40 -1.49", "Ca -1.89 -1.88 -2.94", "F -0.50 -0.50 4.08", "F -3.33 2.23 1.21", "F -0.49 -0.53 -4.32", "F 2.39 -3.37 -1.51"]}, "notes_on_the_results": {"doubts": ["r²SCAN's barrier changed by -0.37 eV from the smaller supercell to the larger, so it may not be converged in the cell's size."]}, "warnings_in_any_run_including_those_set_aside": {"cutoff_below_recommended": "The cutoff of 420 eV is below the recommended 500 eV.", "changed_orbitals": "An atom's p, d or f electrons moved to other orbitals or atoms between two SCF runs.", "changed_spin": "The magnetic moment of an atom or the cell changed by 0.6 Bohr magnetons between two SCF runs.", "lost_moment": "An atom or the cell lost its initial magnetic moment.", "neb_electronic_states": "The barrier may be based on energies from two different electronic states.", "neb_end_point": "The first end point is at least 0.820 eV higher than another geometry on the same side of the energy maximum, so the barrier from this end point is underestimated."}, "run_times": ["a first look at one charge, with several r²SCAN relaxations side by side, in our DFT code (82 atoms): 284 s on 16 vCPUs (AMD EPYC).", "a stretch of the search, which is many r²SCAN relaxations and elastic bands, in our DFT code, 3 runs (82 atoms): 5,304 to 6,630 s each on 16 vCPUs (AMD EPYC).", "r²SCAN single point, in our DFT code, 4 runs (82 atoms): 13 to 23 s each on 16 vCPUs (AMD EPYC).", "a stretch of the search, which is many r²SCAN relaxations and elastic bands, in our DFT code, 5 runs (325 atoms): 606 to 6,549 s each on 32 vCPUs (AMD EPYC).", "r²SCAN single point, at the higher cutoff and on the finer mesh, in our DFT code, 2 runs (325 atoms): 364 to 497 s each on 16 vCPUs (AMD EPYC, Intel Xeon).", "relaxations in r²SCAN and then in HSE06, in our DFT code (82 atoms): 158 s on 16 vCPUs (AMD EPYC).", "elastic bands in r²SCAN and then in HSE06, with their ends' relaxations, in our DFT code (82 atoms): 1,706 s on 16 vCPUs (AMD EPYC).", "HSE06 single point, in our DFT code (82 atoms): 143 s on 16 vCPUs (AMD EPYC)."]}